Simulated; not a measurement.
{"formula": "Mo2Ni9Zn", "space_group": "P4/mmm", "property": "Bader charges", "method": {"name": "r²SCAN, with Bader's analysis of the density", "program": "our DFT code", "known_error": "In our tests on over 100 crystals, our DFT code's and VASP's mean charges of an element differed by 0.01 e in the median, and by about 0.3 e at most, in perchlorates, where our DFT code's match a calculation with all the electrons."}, "notes": ["Sites are numbered by element in the order of the structure's list, and are given only where an element's atoms differ by 0.05 e or more.", "A Bader charge is not an oxidation state: in a salt it's usually smaller, and in an alloy it also counts how the atoms share the space.", "Our own script averages the atoms' charges, and gives any maximum of the density on a bond between two like atoms of a non-metal or metalloid to those atoms.", "Electrons between the atoms, as in an electride, count as an atom's unless the density has a maximum there."], "caution": "The crystal's structure or ground state is in some doubt; see the notes after the results.", "values": {"mean_charges_e": {"Mo": 0.76, "Ni": -0.2, "Zn": 0.3}, "charges_of_unlike_sites_e": {"Ni1": -0.12, "Ni2": -0.23, "Ni3": -0.25, "Ni4": -0.18}, "mean_basin_volumes_Å3": {"Mo": 12.8, "Ni": 11.2, "Zn": 10.7}}, "structure": {"cell": {"a": 3.573, "c": 10.723}, "sites": [["Mo", "2g", 0, 0, 0.3266], ["Ni", "1c", 0.5, 0.5, 0], ["Ni", "2e", 0, 0.5, 0.5], ["Ni", "2h", 0.5, 0.5, 0.3326], ["Ni", "4i", 0, 0.5, 0.1655], ["Zn", "1a", 0, 0, 0]], "relaxed_in": "r²SCAN", "starting_structure": "a calculated one from the Alexandria database"}, "ground_state": {"method": "r²SCAN", "program": "our DFT code", "energy_above_hull_meV_per_atom": 68, "magnetic_order": "ferromagnetic", "kind_of_order_is_decided_in_this_method": false}, "notes_on_the_results": {"notes": ["The remaining notes are on the crystal's structure and ground state.", "The magnetic order is undecided, since the lowest states are too close to rank with confidence. DFT often gives a metal weak moments that the real one lacks, so this one's may not be real."]}, "run_times": {"this_property": ["Our DFT code, r²SCAN single point with Bader charges (12 atoms, 784 k-points, spin-polarised): 70 s on 16 vCPUs (AMD EPYC)."]}}